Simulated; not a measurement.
{"formula": "K6MgO4", "space_group": "P6_3mc", "property": "phonon spectrum", "method": {"name": "harmonic phonons by finite displacements in r²SCAN", "program": "The DFT code for the forces and phonopy 4.13 for the interpolation, with our own scripts for the force constants and sums", "known_error": "In our tests of r²SCAN on insulators without moments, the highest optical frequency at Γ, without any longitudinal shift, was typically 1.3% from the measured one (91 crystals) and the entropy at 298 K 1.2% (62), with nine in ten within about 6 and 4%, but one soft polar mode was 30% too low."}, "notes": ["The force constants are from frozen waves at 4 distinct wavevectors, on a superlattice that is at least 13 Å across.", "The LO–TO splitting is from Born charges and ε∞ found by perturbation theory with r²SCAN.", "The optical frequencies at Γ are without the shift of the longitudinal modes.", "The sums over the modes are given whether or not the crystal survives to each temperature, and leave out anharmonicity and thermal expansion.", "An instability between the calculated wavevectors could be missed, as could a weak one to a uniform strain.", "The Debye temperature is that of a Debye spectrum with the same mean frequency, and can lie far from the usual one, which rests on the sound waves.", "The dispersion's lines are in the reciprocal axes of the conventional cell, and run from Γ up to the wave that doubles the primitive cell. A point with * is interpolated, which is least sure for the lowest branches, and can make a real mode imaginary. At ζ = 0 the longitudinal modes have their shift for that direction.", "The remaining notes are on the crystal's structure and ground state.", "The gap in r²SCAN is typically 20 to 30% too narrow, by our tests."], "structure": {"cell": {"a": 8.451, "c": 6.571}, "sites": [["K", "6c", 0.1444, 0.8556, 0], ["K", "6c", 0.4645, 0.5355, 0.322], ["Mg", "2b", "1/3", "2/3", 0.717], ["O", "2b", "1/3", "2/3", 0.0219], ["O", "6c", 0.2016, 0.7984, 0.6172]], "relaxed_in": "r²SCAN", "starting_structure": "a calculated one from the Materials Project"}, "values": {"has_imaginary_modes": false, "highest_frequency_cm-1": 516, "optical_frequencies_at_gamma_cm-1": [78, 90, 90, 93, 93, 98, 98, 107, 111, 111, 111, 118, 118, 125, 125, 126, 126, 128, 135, 138, 145, 145, 149, 161, 168, 170, 170, 175, 177, 177, 185, 185, 194, 196, 196, 204, 204, 208, 212, 215, 215, 218, 219, 219, 229, 264, 264, 285, 285, 309, 309, 341, 358, 366, 366, 422, 422, 431, 431, 437, 441, 459, 464], "highest_longitudinal_frequency_at_gamma_cm-1": 516, "frequencies_at_zone_boundary_cm-1": {"M": [47, 53, 69, 75, 82, 87, 88, 93, 95, 100, 102, 102, 111, 112, 117, 120, 122, 125, 128, 129, 130, 134, 137, 144, 150, 150, 158, 159, 167, 173, 176, 178, 179, 184, 188, 194, 197, 197, 207, 212, 212, 215, 219, 221, 225, 232, 236, 256, 266, 270, 282, 283, 320, 328, 337, 347, 361, 367, 416, 422, 436, 443, 444, 461, 462, 492], "A": [60, 60, 60, 60, 90, 90, 90, 90, 91, 91, 111, 111, 113, 113, 113, 113, 120, 120, 127, 127, 127, 127, 149, 149, 152, 152, 152, 152, 154, 154, 178, 178, 178, 178, 184, 184, 200, 200, 200, 200, 211, 211, 218, 218, 218, 218, 255, 255, 273, 273, 273, 273, 348, 348, 348, 348, 350, 350, 422, 422, 422, 422, 442, 442, 500, 500], "L": [68, 68, 74, 74, 85, 85, 86, 86, 95, 95, 95, 95, 109, 109, 116, 116, 125, 125, 126, 126, 142, 142, 145, 145, 151, 151, 160, 160, 161, 161, 170, 170, 188, 188, 188, 188, 196, 196, 200, 200, 214, 214, 218, 218, 219, 219, 239, 239, 284, 284, 291, 291, 332, 332, 333, 333, 352, 352, 426, 426, 430, 430, 451, 451, 491, 491]}, "dispersion_cm-1": {"(ζ, 0, 0)": {"ζ = 0": [0, 0, 0, 78, 90, 90, 93, 93, 98, 98, 107, 111, 111, 111, 118, 118, 125, 125, 126, 128, 129, 135, 138, 145, 145, 149, 161, 168, 170, 170, 175, 177, 177, 185, 194, 194, 196, 196, 204, 208, 212, 215, 215, 216, 218, 219, 229, 264, 264, 277, 285, 288, 309, 320, 341, 358, 366, 366, 422, 422, 431, 437, 441, 459, 464, 494], "ζ = 1/4*": [28, 32, 55, 76, 86, 87, 90, 91, 97, 98, 103, 106, 112, 115, 119, 119, 122, 124, 126, 127, 135, 138, 140, 145, 148, 153, 156, 164, 164, 172, 174, 177, 182, 185, 187, 192, 197, 201, 205, 210, 214, 215, 216, 218, 224, 225, 227, 262, 264, 278, 280, 286, 312, 322, 345, 352, 358, 370, 418, 422, 437, 439, 443, 460, 464, 493], "ζ = 1/2": [47, 53, 69, 75, 82, 87, 88, 93, 95, 100, 102, 102, 111, 112, 117, 120, 122, 125, 128, 129, 130, 134, 137, 144, 150, 150, 158, 159, 167, 173, 176, 178, 179, 184, 188, 194, 197, 197, 207, 212, 212, 215, 219, 221, 225, 232, 236, 256, 266, 270, 282, 283, 320, 328, 337, 347, 361, 367, 416, 422, 436, 443, 444, 461, 462, 492]}, "(ζ, ζ, 0)": {"ζ = 0": [0, 0, 0, 78, 90, 90, 93, 93, 98, 98, 107, 111, 111, 111, 118, 118, 125, 125, 126, 128, 129, 135, 138, 145, 145, 149, 161, 168, 170, 170, 175, 177, 177, 185, 194, 194, 196, 196, 204, 208, 212, 215, 215, 216, 218, 219, 229, 264, 264, 277, 285, 288, 309, 320, 341, 358, 366, 366, 422, 422, 431, 437, 441, 459, 464, 494], "ζ = 1/3*": [64, 64, 68, 68, 72, 88, 88, 90, 94, 101, 101, 101, 110, 119, 120, 120, 123, 123, 126, 132, 136, 136, 140, 140, 149, 149, 150, 158, 158, 176, 178, 180, 180, 182, 190, 190, 204, 204, 206, 211, 215, 215, 218, 224, 224, 235, 244, 244, 260, 278, 278, 279, 329, 332, 332, 344, 361, 361, 421, 427, 427, 445, 445, 462, 462, 490], "ζ = 1/2": [47, 53, 69, 75, 82, 87, 88, 93, 95, 100, 102, 102, 111, 112, 117, 120, 122, 125, 128, 129, 130, 134, 137, 144, 150, 150, 158, 159, 167, 173, 176, 178, 179, 184, 188, 194, 197, 197, 207, 212, 212, 215, 219, 221, 225, 232, 236, 256, 266, 270, 282, 283, 320, 328, 337, 347, 361, 367, 416, 422, 436, 443, 444, 461, 462, 492]}, "(0, 0, ζ)": {"ζ = 0": [0, 0, 0, 78, 90, 90, 93, 93, 98, 98, 107, 111, 111, 111, 118, 118, 125, 125, 126, 126, 129, 135, 138, 145, 145, 154, 164, 168, 170, 170, 175, 177, 177, 185, 185, 194, 196, 196, 204, 204, 208, 212, 215, 215, 219, 219, 229, 264, 264, 285, 285, 285, 309, 309, 358, 363, 366, 366, 422, 422, 431, 431, 440, 441, 464, 516], "ζ = 1/4*": [34, 34, 63, 80, 80, 82, 89, 89, 97, 97, 101, 110, 110, 112, 118, 118, 123, 126, 126, 126, 126, 136, 142, 148, 148, 152, 161, 164, 165, 165, 171, 177, 177, 179, 179, 195, 195, 195, 206, 206, 209, 212, 216, 216, 218, 218, 237, 267, 267, 276, 280, 280, 324, 324, 351, 358, 362, 362, 421, 421, 428, 428, 441, 442, 479, 513], "ζ = 1/2": [60, 60, 60, 60, 90, 90, 90, 90, 91, 91, 111, 111, 113, 113, 113, 113, 120, 120, 127, 127, 127, 127, 149, 149, 152, 152, 152, 152, 154, 154, 178, 178, 178, 178, 184, 184, 200, 200, 200, 200, 211, 211, 218, 218, 218, 218, 255, 255, 273, 273, 273, 273, 348, 348, 348, 348, 350, 350, 422, 422, 422, 422, 442, 442, 500, 500]}}, "density_of_states": {"bin_width_cm-1": 40, "percent_of_modes": [1, 6, 18, 18, 15, 14, 4, 4, 8, 1, 6, 4, 2]}, "mean_frequency_cm-1": 211, "mean_frequency_by_element_cm-1": {"K": 138, "Mg": 343, "O": 287}, "debye_temperature_of_the_mean_frequency_K": 404, "widest_gap_cm-1": 46, "branch_groups": [{"branches": 52, "range_cm-1": [0, 299], "kinetic_energy_percent": {"K": 69, "O": 27}}, {"branches": 6, "range_cm-1": [309, 370], "kinetic_energy_percent": {"O": 88}}, {"branches": 8, "range_cm-1": [416, 516], "kinetic_energy_percent": {"O": 57, "Mg": 41}}], "zero_point_energy_meV_per_atom": 39.2, "vibrational_free_energy_meV_per_atom": {"50 K": 39, "100 K": 36, "200 K": 20, "298 K": -6, "600 K": -127, "1000 K": -347}, "vibrational_entropy_J_per_K_mol_atoms": {"50 K": 2.6, "100 K": 9.2, "200 K": 21.1, "298 K": 29.6, "600 K": 46.1, "1000 K": 58.6}, "isochoric_heat_capacity_J_per_K_mol_atoms": {"50 K": 5.8, "100 K": 13.5, "200 K": 20.2, "298 K": 22.5, "600 K": 24.3, "1000 K": 24.7}, "isochoric_specific_heat_at_298_K_J_per_g_K": 0.766, "mean_on_site_force_constant_N_per_m": {"K": 50, "Mg": 192, "O": 88}, "rms_displacement_along_one_axis_at_298_K_Å": {"K": 0.128, "Mg": 0.093, "O": 0.113}, "rms_displacement_along_one_axis_at_0_K_Å": {"K": 0.06, "Mg": 0.052, "O": 0.067}, "rms_displacement_by_axis_at_298_K_Å": {"K": {"c": 0.129, "perpendicular to c": 0.128}, "Mg": {"c": 0.093, "perpendicular to c": 0.094}, "O": {"c": 0.11, "perpendicular to c": 0.115}}}, "ground_state": {"method": "r²SCAN", "program": "dft", "energy_above_hull_meV_per_atom": 0, "magnetic_order": "none"}, "notes_on_the_results": {"notes": ["The zone's boundary is listed only where a wave doubles the cell. The softest mode there has 73% of its kinetic energy on K and 19% on O, and moves the atoms mostly perpendicular to c. K moves furthest."]}, "run_times": {"this_property": ["r²SCAN single point (22 atoms, 96 k-points): 44 s on 4 vCPUs (AMD EPYC).", "r²SCAN single point, 62 runs: from 17 s (22 atoms, 96 k-points) to 64 s (44 atoms, 48 k-points) on 16 vCPUs (AMD EPYC), summing to 48 min.", "r²SCAN DFPT permittivity and Born charges with their ground state (22 atoms, 4×4×4 k-mesh, further k-points of its own for the field's response): 19 s on 16 vCPUs (AMD EPYC).", "phonopy, phonon spectrum and thermal properties from given force constants (22 atoms): 4 s on 4 vCPUs (AMD EPYC).", "phonopy, phonon density of states from given force constants (22 atoms): 3 s on 4 vCPUs (AMD EPYC).", "phonopy, phonon dispersion from given force constants (22 atoms): 2 s on 4 vCPUs (AMD EPYC).", "Together these used 13 vCPU-hours."]}}